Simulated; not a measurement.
{"formula": "Na3VSe4", "space_group": "P-43m", "property": "refractive index and optical absorption", "method": {"name": "r²SCAN+rVV10 by independent particles, moved to HSE06's gap, without excitons, local fields, phonons or spin–orbit coupling", "program": "dft", "known_error": "In our tests on 54 crystals with direct gaps over 1.2 eV, it missed the refractive index measured below the gap by 3% on average, while Abbe numbers were about a quarter too high, and absorption near the edge was often only half the measured."}, "notes": ["The onsets share the error of HSE06's gap. We have no test on such crystals, and in our tests on other compounds of early transition metals HSE06 was usually wider than the measured gap, mostly an edge of absorption, by 0.4 to 1.0 eV.", "The remaining notes are on the crystal's structure and ground state.", "The gap in r²SCAN+rVV10 is typically 20 to 30% too narrow, by our tests."], "caution": "Some of these results are doubtful; see the notes after them.", "structure": {"cell": {"a": 6.999}, "sites": [["Na", "3c", 0, 0.5, 0.5], ["V", "1b", 0.5, 0.5, 0.5], ["Se", "4e", 0.3112, 0.3112, 0.3112]], "relaxed_in": "r²SCAN+rVV10", "starting_structure": "a calculated one from the Open Quantum Materials Database"}, "values": {"refractive_index_at_long_wavelengths": 1.85, "electronic_permittivity": 3.43, "refractive_index_at_589_nm": 2.05, "abbe_number": null, "onset_of_direct_absorption_at_1_per_μm_eV": 2.78, "onset_above_band_gap_eV": 0.19, "onset_of_direct_absorption_at_10_per_μm_eV": 2.81, "direct_absorption_at_589_nm_per_μm": 0, "efficiency_of_an_ideal_solar_cell_0.5_μm_thick_by_direct_absorption_percent": 5.6}, "ground_state": {"method": "r²SCAN+rVV10", "program": "dft", "energy_above_hull_meV_per_atom": 101, "magnetic_order": "none"}, "notes_on_the_results": {"notes": ["Every transition is moved up by 0.78 eV, which makes the least direct gap 2.75 eV, as in HSE06. The band gap in HSE06 is 2.59 eV, and without phonons nothing is absorbed between the two.", "The transition across r²SCAN+rVV10's least direct gap, at M, is forbidden or nearly so: its Kane energy 2|p|²/m is under 0.01 eV. The first transition at that point whose mean Kane energy is 1 eV or more lies 2.28 eV higher. But absorption is strong just above that gap, so the transition across the least direct gap doesn't describe the edge.", "Up to 10 eV, the mean ε₂, smoothed by 0.1 eV, has 8 peaks, of which the lowest in energy and the most prominent are 5.8 at 2.9 eV, 4.0 at 3.8 eV, 6.3 at 5.1 eV and 6.1 at 5.9 eV.", "The index rises by 0.3043 from 656 to 486 nm, for an Abbe number of 3.4, which doesn't count, since the crystal absorbs at or near those wavelengths.", "Sunlight (AM1.5G) offers 5.2 mA/cm² above the band gap of 2.59 eV, of which a film 500 nm thick on a mirror, with no reflection at its front, absorbs 2.7 by direct transitions. With only the radiative loss of a perfect absorber with that gap, a film's efficiency would be 5.6%.", "The remaining notes are on the crystal's structure and ground state.", "The crystal lies 101 meV per atom above another structure of this formula, one from our own calculations in space group P-42_1c."]}, "run_times": {"this_property": ["HSE06 single point (8 atoms, 32 k-points): 19 s on 16 vCPUs (Intel Xeon).", "r²SCAN+rVV10 single point with independent-particle optics (8 atoms, 54 k-points, 114 bands, k·p interpolation between the k-points): 45 s on 4 vCPUs (Intel Xeon).", "r²SCAN+rVV10 single point with independent-particle optics (8 atoms, 54 k-points, 1 k-point for the optics, 24 empty bands): 32 s on 4 vCPUs (Intel Xeon).", "Together these used 10 vCPU-minutes."]}}